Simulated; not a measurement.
{"formula": "Ba5Mn5O14", "space_group": "Ama2", "property": "refractive index and optical absorption", "method": {"name": "r²SCAN+U by independent particles, moved to HSE06's gap, without excitons, local fields, phonons or spin–orbit coupling", "program": "dft", "known_error": "We have no test on magnets, and in our tests on 54 other crystals with direct gaps over 1.2 eV, it missed the refractive index measured below the gap by 3% on average."}, "notes": ["In a magnet one shift for all transitions is crude, and those within an ion's own shell, which colour many such crystals, are missing.", "The onsets share the error of HSE06's gap. In our tests on 44 magnetic insulators of 3d metals, HSE06 missed the measured gap, mostly an edge of absorption, by 0.7 eV on average, and was usually too wide.", "The remaining notes are on the crystal's structure and ground state.", "In our tests on oxides, the gap in r²SCAN with a U missed measured ones by 0.5 eV on average, and was about as often too wide as too narrow.", "r²SCAN+U can choose the wrong magnetic order, or give one to a crystal that really has none."], "values": {"refractive_index_at_long_wavelengths": 2.25, "electronic_permittivity": 5.04, "refractive_index_at_589_nm": 2.38, "refractive_index_at_589_nm_by_polarisation": {"along a": 2.46, "along b": 2.3, "along c": 2.38}, "birefringence_at_long_wavelengths": 0.123, "birefringence_at_589_nm": 0.159, "abbe_number": 10, "onset_of_direct_absorption_at_1_per_μm_eV": 2.99, "onset_above_band_gap_eV": 0.1, "onset_of_direct_absorption_at_10_per_μm_eV": 3.36, "direct_absorption_at_589_nm_per_μm": 0, "efficiency_of_an_ideal_solar_cell_0.5_μm_thick_by_direct_absorption_percent": 4.4}, "structure": {"cell": {"a": 23.486, "b": 9.828, "c": 5.724}, "sites": [["Ba", "4b", 0.25, 0.005, 0], ["Ba", "8c", 0.0461, 0.1674, 0.496], ["Ba", "8c", 0.1406, 0.3383, 0.0056], ["Mn", "4a", 0, 0, 0.99], ["Mn", "8c", 0.1066, 0.502, 0.4994], ["Mn", "8c", 0.1926, 0.1691, 0.4951], ["O", "4b", 0.25, 0.0331, 0.5225], ["O", "4b", 0.25, 0.2518, 0.307], ["O", "8c", 0.0519, 0.4258, 0.2702], ["O", "8c", 0.0516, 0.4267, 0.7128], ["O", "8c", 0.0516, 0.1481, 0.9932], ["O", "8c", 0.1477, 0.0826, 0.2387], ["O", "8c", 0.1513, 0.3389, 0.5092], ["O", "8c", 0.1518, 0.0913, 0.7598]], "relaxed_in": "r²SCAN+U (U = 1.7 eV on Mn)", "starting_structure": "a calculated one from the Materials Project"}, "ground_state": {"method": "r²SCAN+U", "program": "dft", "energy_above_hull_meV_per_atom": 0, "magnetic_order": "antiferromagnetic"}, "notes_on_the_results": {"notes": ["Every transition is moved up by 1.07 eV, which makes the least direct gap 2.91 eV, as in HSE06. The band gap in HSE06 is 2.88 eV, and without phonons nothing is absorbed between the two.", "The transition across r²SCAN+U's least direct gap is forbidden or nearly so: its Kane energy 2|p|²/m is under 0.01 eV. The first transition at that point whose mean Kane energy is 1 eV or more lies 0.50 eV higher.", "The polarisations' onsets lie close together: their spread, from where one reaches 1 per μm to where all do, is 0.06 eV.", "Up to 10 eV, the mean ε₂, smoothed by 0.1 eV, has peaks of 5.7 at 3.5 eV, 4.7 at 5.4 eV and 3.3 at 8.0 eV.", "Sunlight (AM1.5G) offers 2.5 mA/cm² above the band gap of 2.88 eV, of which a film 500 nm thick on a mirror, with no reflection at its front, absorbs 1.9. With only the radiative loss of a perfect absorber with that gap, a film's efficiency would be 4.4%."]}, "run_times": {"this_property": ["HSE06 single point with band energies (96 atoms, 6 k-points, bands at 1 k-point, spin-polarised): 9.9 min on 32 vCPUs (Intel Xeon).", "r²SCAN+U single point with independent-particle optics (96 atoms, 30 k-points, 900 bands, k·p interpolation between the k-points, spin-polarised): 19 min on 32 vCPUs (Intel Xeon).", "r²SCAN+U single point with independent-particle optics (96 atoms, 30 k-points, 1 k-point for the optics, 334 empty bands, spin-polarised): 80 min on 16 vCPUs (Intel Xeon).", "Together these used 37 vCPU-hours."]}}